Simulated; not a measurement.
{"formula": "Sc2N", "space_group": "R-3m", "property": "magnetic ground state among collinear orders", "method": {"name": "r²SCAN", "program": "dft", "known_error": "On metals with no moment on V to Ni or in an f shell in our tests, it told rightly whether a magnet has a net moment or is an antiferromagnet in 4 of 7, gave moments to 7 of 18 that have no magnetic order, and made weak magnets' moments several times too large. Its competing phases and elements may have used one too. Put on one zero, their energies agreed within 0.13 meV per atom in nine of ten, but about one magnetic run in fifty ended in another state."}, "notes": ["The moments are spins alone, and a site's is that within a sphere whose radius is about 0.4 of its atom's shortest bond.", "A label such as Sc1 counts that element's sites, in the structure's order."], "caution": "Some of these results are doubtful; see the notes after them.", "structure": {"cell": {"a": 3.22, "c": 32.254}, "sites": [["Sc", "6c", 0, 0, 0.1287], ["Sc", "6c", 0, 0, 0.2956], ["N", "3a", 0, 0, 0], ["N", "3b", 0, 0, 0.5]], "relaxed_in": "r²SCAN", "starting_structure": "a calculated one from the Alexandria database"}, "values": {"magnetic_order": "ferrimagnetic", "kind_of_order_is_decided_in_this_method": false, "net_moment_μB_per_formula_unit": 0.11, "magnetisation_T": 0.025, "site_moments_μB": {"Sc1": 0.2, "Sc2": -0.16, "N1": 0.03, "N2": -0.04}, "spin_polarisation_at_fermi_level_percent": -4, "list_of_orders": [{"order": "parallel spins on Sc1 with Sc2 opposed (0.2 μB on only half of the Sc)", "energy_meV_per_magnetic_atom": 0}, {"order": "another order (0.2 μB on only half of the Sc)", "energy_meV_per_magnetic_atom": 2.9}, {"order": "spins opposed in 1/3 of the Sc1–Sc1 pairs at 4.45 Å (0.2 μB on only 1/4 of the Sc)", "energy_meV_per_magnetic_atom": 17.7}]}, "ground_state": {"method": "r²SCAN", "program": "dft", "energy_above_hull_meV_per_atom": 53}, "notes_on_the_results": {"notes": ["Another order lies about as low in the rougher runs, and the net moment is small, so the kind of order isn't decided.", "By their coarse meshes of k-points, the list's energies can be several meV off.", "The polarisation is averaged over about 0.1 eV, and is negative since it favours the minority spin.", "Spins are parallel out to 3.22 Å, and opposed in all of the Sc1–Sc2 pairs at 3.48 Å and in none of the Sc2–Sc2 pairs at 4.44 Å. The pairs that N bridges at over 140° are Sc–N–Sc at 4.45 Å (180°), all parallel. DFT often gives a metal weak moments that the real one lacks, so this one's may not be real.", "This is the lowest state found from ten collinear starts. The list's distances and energies, per Sc, are from rougher runs with fewer k-points, on the structure relaxed from parallel spins. The order that ends lowest has all of Sc1–Sc2 at 3.48 Å and none of Sc1–Sc1 at 4.45 Å opposed. The list leaves out the state without moments, which lies at +24."]}}